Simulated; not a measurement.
{"formula": "Ba2MgZn3Si4", "space_group": "P-4m2", "property": "orbital make-up of the electronic states", "method": {"name": "r²SCAN, with Löwdin's projections of the states", "program": "our DFT code", "known_error": "In our tests on 61 crystals, our DFT code and VASP agreed within 0.05 eV on a centre and 1 point on a share nine times in ten, but another choice of orbitals often changes a share by 10 to 60% of itself, and typically moves a centre by 0.1 eV, or by 0.3 for an early metal's d and 0.7 for a metal's p."}, "notes": ["Our DFT code projects the states on free atoms' orbitals, made orthogonal by Löwdin's method, and our own script averages over energy, so counts and shares are approximate.", "A shell's centre is the mean energy of the middle 80% of its filled states, over all its element's atoms, and its marks are the means around their 10% and 90% points. Its count includes its share of the bonds, so a formally empty shell has one too.", "In our tests against measurement (in arXiv:1505.05245 and arXiv:2007.11150), r²SCAN put the d states of Zn and Cd 1.6 to 3.2 eV too high.", "Energies are from the Fermi level, and states are counted down to −17 eV. A shell may have gaps between its marks, so its centre is a mean and needn't be a level. Weight in a distant band can pull a mark far out, and the centre too.", "Densities of states are of both spins, and are converged to about 5%, except beside narrow peaks and in dips. Those at the Fermi level are averaged over about 0.1 eV, so beside a steep edge they take in its tail.", "The rest of the states lies in shells that aren't named, such as most elements' outer s, or in no orbital, as between the atoms. Most metals' empty p shells aren't projected on, so their neighbours' counts and shares take in part of that weight.", "The empty d shell of Ba is projected on for the shares, and not for the counts.", "The d shell of Ba is wide enough to take in part of the neighbours' states, so its weight at the Fermi level can be too high.", "These states are calculated without spin–orbit coupling, which would split Ba 5p."], "values": {"filled_shells": {"Ba 5p": {"electrons_per_atom": 6.0, "centre_eV": -13.31, "lower_mark_eV": -13.5, "upper_mark_eV": -12.0}, "Zn 3d": {"electrons_per_atom": 10.0, "centre_eV": -7.45, "lower_mark_eV": -7.9, "upper_mark_eV": -7.0}, "Si 3p": {"electrons_per_atom": 3.8, "centre_eV": -2.33, "lower_mark_eV": -6.3, "upper_mark_eV": -0.6}}, "states_at_the_fermi_level_per_eV_per_atom": 0.23, "mean_states_per_eV_per_atom_in_ranges_from_the_fermi_level": {"−1.5 to 0 eV": 0.46, "−0.3 to 0 eV": 0.23, "0 to 0.3 eV": 0.2, "0 to 1.5 eV": 0.23}, "shares_at_the_fermi_level_percent": {"Si 3p": 69, "Ba 5d": 14, "Zn 3d": 2, "the rest": 15}, "states_at_the_fermi_level_per_eV_per_atom_of_its_element": {"Ba 5d": 0.16, "Zn 3d": 0.014, "Si 3p": 0.4}}, "structure": {"cell": {"a": 4.446, "c": 10.802}, "sites": [["Ba", "2g", 0, 0.5, 0.2558], ["Mg", "1a", 0, 0, 0], ["Zn", "1b", 0.5, 0.5, 0], ["Zn", "2g", 0, 0.5, 0.6255], ["Si", "1c", 0.5, 0.5, 0.5], ["Si", "1d", 0, 0, 0.5], ["Si", "2g", 0, 0.5, 0.862]], "relaxed_in": "r²SCAN", "starting_structure": "a calculated one from the Alexandria database"}, "ground_state": {"method": "r²SCAN", "program": "our DFT code", "energy_above_hull_meV_per_atom": 53, "magnetic_order": "none"}, "notes_on_the_results": {"notes": ["Within 1.5 eV of the Fermi level the density of states, per eV and atom and averaged over about 0.1 eV, is highest (0.76) at −1.45 eV. It stays above half of that from −2.08 to −0.58 eV, which reaches beyond those 1.5 eV. Within 1.5 eV of the Fermi level it is lowest (0.11) at +0.50 eV."]}, "run_times": {"this_property": ["Our DFT code, r²SCAN single point with density of states, 2 runs (10 atoms, 256 k-points, 1,350-point k-mesh for the density of states): 24 to 26 s each on 16 vCPUs (AMD EPYC).", "Of these, the runs added for the analysis of the shells (methods run: r²SCAN) used 6.9 vCPU-minutes.", "Of these, the runs added for the analysis of the Fermi level (methods run: r²SCAN) used 6.4 vCPU-minutes.", "A calculation may also rest on runs that weren't added for it."]}}